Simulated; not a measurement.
{"series": "Responses to fields and strains: GaN with 6 X on cation sites and 2 anion vacancies, in a cell of 48 formula units, stress-free", "what_changes": "the element X", "about": "These values are gathered from the members' own records, and the series may have further members that aren't given here. A pair of members is compared in the methods that have both. The methods disagree on it if two put it in opposite orders, each by more than any stated margin, and it's otherwise too close to tell if one is within that margin. Signs are counted likewise. A percentage is null where the mean size is within the margin. Agreement between methods doesn't show that they're right.", "quantities": [{"quantity": "the wurtzite phase's static permittivity along c", "methods_and_checks": ["DFT, for one domain at 0 K, from structures that the learned potential PET-MAD proposed. Each functional has its own relaxations. Against measurements, the static permittivity of stress-free cells in r²SCAN+rVV10 had errors of +0 to +1% (2 values) in GaN."], "members": [{"member": "Mg", "note": "Its own record lists a doubt. In PBEsol and LDA the wurtzite phase's gap is under 0.6 eV, where a functional's error in the gap can weigh heavily on the responses.", "r²SCAN+rVV10": 11.1, "r²SCAN": 11.08, "PBEsol": 12.09, "LDA": 11.56, "HSE06": 10.49}, {"member": "Ca", "note": "Its own record lists a doubt. In r²SCAN+rVV10 and r²SCAN the wurtzite phase's gap is under 0.6 eV, where a functional's error in the gap can weigh heavily on the responses.", "r²SCAN+rVV10": 14.78, "r²SCAN": 13.55, "HSE06": 12.57}, {"member": "Zn", "r²SCAN+rVV10": 10.72, "r²SCAN": 10.75, "PBEsol": 11.48, "LDA": 10.98, "HSE06": 10.19}, {"member": "Be", "r²SCAN+rVV10": 10.21, "r²SCAN": 10.27, "PBEsol": 10.82, "LDA": 10.4, "HSE06": 9.9}], "agreement": {"margin": 0.05, "all methods": {"on_each_member's_sign": {"agree": 4, "disagree": 0}, "on_each_pair's_order": {"agree": 6, "disagree": 0}}, "r²SCAN against r²SCAN+rVV10": {"on_each_member's_sign": {"agree": 4, "disagree": 0}, "on_each_pair's_order": {"agree": 6, "disagree": 0}, "mean_difference": -0.29, "mean_absolute_difference_as_percent_of_the_mean_size": 2.9, "mean_absolute_difference_in_changes_between_members_as_percent_of_their_mean_size": 27.8}, "HSE06 against r²SCAN+rVV10": {"on_each_member's_sign": {"agree": 4, "disagree": 0}, "on_each_pair's_order": {"agree": 6, "disagree": 0}, "mean_difference": -0.915, "mean_absolute_difference_as_percent_of_the_mean_size": 7.8, "mean_absolute_difference_in_changes_between_members_as_percent_of_their_mean_size": 41.0}, "PBEsol against r²SCAN+rVV10": {"on_each_member's_sign": {"agree": 3, "disagree": 0}, "on_each_pair's_order": {"agree": 3, "disagree": 0}, "mean_difference": 0.787, "mean_absolute_difference_as_percent_of_the_mean_size": 7.4, "mean_absolute_difference_in_changes_between_members_as_percent_of_their_mean_size": 42.7}, "LDA against r²SCAN+rVV10": {"on_each_member's_sign": {"agree": 3, "disagree": 0}, "on_each_pair's_order": {"agree": 3, "disagree": 0}, "mean_difference": 0.303, "mean_absolute_difference_as_percent_of_the_mean_size": 2.8, "mean_absolute_difference_in_changes_between_members_as_percent_of_their_mean_size": 30.3}}}, {"quantity": "the wurtzite phase's e33, in C/m²", "methods_and_checks": ["DFT, for one domain at 0 K, from structures that the learned potential PET-MAD proposed. Each functional has its own relaxations. This quantity wasn't checked against measurements in GaN."], "members": [{"member": "Mg", "note": "Its own record lists a doubt. In PBEsol and LDA the wurtzite phase's gap is under 0.6 eV, where a functional's error in the gap can weigh heavily on the responses.", "r²SCAN+rVV10": 1.04, "r²SCAN": 0.98, "PBEsol": 0.99, "LDA": 1.05, "HSE06": 1.0}, {"member": "Ca", "note": "Its own record lists a doubt. In r²SCAN+rVV10 and r²SCAN the wurtzite phase's gap is under 0.6 eV, where a functional's error in the gap can weigh heavily on the responses.", "r²SCAN+rVV10": 1.32, "r²SCAN": 1.37, "HSE06": 1.41}, {"member": "Zn", "r²SCAN+rVV10": 0.8, "r²SCAN": 0.74, "PBEsol": 0.75, "LDA": 0.81, "HSE06": 0.77}, {"member": "Be", "r²SCAN+rVV10": 0.74, "r²SCAN": 0.68, "PBEsol": 0.71, "LDA": 0.77, "HSE06": 0.72}], "agreement": {"margin": 0.015, "all methods": {"on_each_member's_sign": {"agree": 4, "disagree": 0}, "on_each_pair's_order": {"agree": 6, "disagree": 0}}, "r²SCAN against r²SCAN+rVV10": {"on_each_member's_sign": {"agree": 4, "disagree": 0}, "on_each_pair's_order": {"agree": 6, "disagree": 0}, "mean_difference": -0.0325, "mean_absolute_difference_as_percent_of_the_mean_size": 5.9, "mean_absolute_difference_in_changes_between_members_as_percent_of_their_mean_size": 16.7}, "HSE06 against r²SCAN+rVV10": {"on_each_member's_sign": {"agree": 4, "disagree": 0}, "on_each_pair's_order": {"agree": 6, "disagree": 0}, "mean_difference": 0.0, "mean_absolute_difference_as_percent_of_the_mean_size": 4.6, "mean_absolute_difference_in_changes_between_members_as_percent_of_their_mean_size": 20.2}, "PBEsol against r²SCAN+rVV10": {"on_each_member's_sign": {"agree": 3, "disagree": 0}, "on_each_pair's_order": {"agree": 3, "disagree": 0}, "mean_difference": -0.0433, "mean_absolute_difference_as_percent_of_the_mean_size": 5.0, "mean_absolute_difference_in_changes_between_members_as_percent_of_their_mean_size": 6.7}, "LDA against r²SCAN+rVV10": {"on_each_member's_sign": {"agree": 3, "disagree": 0}, "on_each_pair's_order": {"agree": 3, "disagree": 0}, "mean_difference": 0.0167, "mean_absolute_difference_as_percent_of_the_mean_size": 1.9, "mean_absolute_difference_in_changes_between_members_as_percent_of_their_mean_size": 6.7}}}, {"quantity": "the wurtzite phase's d33 with its plane clamped, in pm/V", "methods_and_checks": ["DFT, for one domain at 0 K, from structures that the learned potential PET-MAD proposed. Each functional has its own relaxations. This quantity wasn't checked against measurements in GaN."], "members": [{"member": "Mg", "note": "Its own record lists a doubt. In PBEsol and LDA the wurtzite phase's gap is under 0.6 eV, where a functional's error in the gap can weigh heavily on the responses.", "r²SCAN+rVV10": 3.25, "r²SCAN": 3.07, "PBEsol": 3.29, "LDA": 3.25, "HSE06": 3.11}, {"member": "Ca", "note": "Its own record lists a doubt. In r²SCAN+rVV10 and r²SCAN the wurtzite phase's gap is under 0.6 eV, where a functional's error in the gap can weigh heavily on the responses.", "r²SCAN+rVV10": 4.68, "r²SCAN": 5.11, "HSE06": 5.26}, {"member": "Zn", "r²SCAN+rVV10": 2.3, "r²SCAN": 2.15, "PBEsol": 2.29, "LDA": 2.3, "HSE06": 2.22}, {"member": "Be", "r²SCAN+rVV10": 1.99, "r²SCAN": 1.86, "PBEsol": 2.03, "LDA": 2.05, "HSE06": 1.94}], "agreement": {"margin": 0.05, "all methods": {"on_each_member's_sign": {"agree": 4, "disagree": 0}, "on_each_pair's_order": {"agree": 6, "disagree": 0}}, "r²SCAN against r²SCAN+rVV10": {"on_each_member's_sign": {"agree": 4, "disagree": 0}, "on_each_pair's_order": {"agree": 6, "disagree": 0}, "mean_difference": -0.0075, "mean_absolute_difference_as_percent_of_the_mean_size": 7.3, "mean_absolute_difference_in_changes_between_members_as_percent_of_their_mean_size": 20.5}, "HSE06 against r²SCAN+rVV10": {"on_each_member's_sign": {"agree": 4, "disagree": 0}, "on_each_pair's_order": {"agree": 6, "disagree": 0}, "mean_difference": 0.0775, "mean_absolute_difference_as_percent_of_the_mean_size": 7.0, "mean_absolute_difference_in_changes_between_members_as_percent_of_their_mean_size": 24.3}, "PBEsol against r²SCAN+rVV10": {"on_each_member's_sign": {"agree": 3, "disagree": 0}, "on_each_pair's_order": {"agree": 3, "disagree": 0}, "mean_difference": 0.0233, "mean_absolute_difference_as_percent_of_the_mean_size": 1.2, "mean_absolute_difference_in_changes_between_members_as_percent_of_their_mean_size": 4.0}, "LDA against r²SCAN+rVV10": {"on_each_member's_sign": {"agree": 3, "disagree": 0}, "on_each_pair's_order": {"agree": 3, "disagree": 0}, "mean_difference": 0.02, "mean_absolute_difference_as_percent_of_the_mean_size": 0.8, "mean_absolute_difference_in_changes_between_members_as_percent_of_their_mean_size": 4.8}}}, {"quantity": "the wurtzite phase's thickness coupling kt², in %", "methods_and_checks": ["DFT, for one domain at 0 K, from structures that the learned potential PET-MAD proposed. Each functional has its own relaxations. This quantity wasn't checked against measurements in GaN."], "members": [{"member": "Mg", "note": "Its own record lists a doubt. In PBEsol and LDA the wurtzite phase's gap is under 0.6 eV, where a functional's error in the gap can weigh heavily on the responses.", "r²SCAN+rVV10": 3.3, "r²SCAN": 3.0, "PBEsol": 3.0, "LDA": 3.2, "HSE06": 3.2}, {"member": "Ca", "note": "Its own record lists a doubt. In r²SCAN+rVV10 and r²SCAN the wurtzite phase's gap is under 0.6 eV, where a functional's error in the gap can weigh heavily on the responses.", "r²SCAN+rVV10": 4.5, "r²SCAN": 5.5, "HSE06": 6.3}, {"member": "Zn", "r²SCAN+rVV10": 1.9, "r²SCAN": 1.6, "PBEsol": 1.7, "LDA": 1.9, "HSE06": 1.9}, {"member": "Be", "r²SCAN+rVV10": 1.6, "r²SCAN": 1.4, "PBEsol": 1.5, "LDA": 1.7, "HSE06": 1.6}], "agreement": {"margin": 0.15, "all methods": {"on_each_member's_sign": {"agree": 4, "disagree": 0}, "on_each_pair's_order": {"agree": 6, "disagree": 0}}, "r²SCAN against r²SCAN+rVV10": {"on_each_member's_sign": {"agree": 4, "disagree": 0}, "on_each_pair's_order": {"agree": 6, "disagree": 0}, "mean_difference": 0.05, "mean_absolute_difference_as_percent_of_the_mean_size": 15.9, "mean_absolute_difference_in_changes_between_members_as_percent_of_their_mean_size": 39.6}, "HSE06 against r²SCAN+rVV10": {"on_each_member's_sign": {"agree": 4, "disagree": 0}, "on_each_pair's_order": {"agree": 6, "disagree": 0}, "mean_difference": 0.425, "mean_absolute_difference_as_percent_of_the_mean_size": 16.8, "mean_absolute_difference_in_changes_between_members_as_percent_of_their_mean_size": 56.4}, "PBEsol against r²SCAN+rVV10": {"on_each_member's_sign": {"agree": 3, "disagree": 0}, "on_each_pair's_order": {"agree": 3, "disagree": 0}, "mean_difference": -0.2, "mean_absolute_difference_as_percent_of_the_mean_size": 8.8, "mean_absolute_difference_in_changes_between_members_as_percent_of_their_mean_size": 11.8}, "LDA against r²SCAN+rVV10": {"on_each_member's_sign": {"agree": 3, "disagree": 0}, "on_each_pair's_order": {"agree": 3, "disagree": 0}, "mean_difference": 0.0, "mean_absolute_difference_as_percent_of_the_mean_size": 2.9, "mean_absolute_difference_in_changes_between_members_as_percent_of_their_mean_size": 11.8}}}, {"quantity": "the wurtzite phase's C33, in GPa", "methods_and_checks": ["DFT, for one domain at 0 K, from structures that the learned potential PET-MAD proposed. Each functional has its own relaxations. Against measurements, the stiffness of stress-free cells in r²SCAN+rVV10 had errors of −2 to +5% (5 values) in GaN."], "members": [{"member": "Mg", "note": "Its own record lists a doubt. In PBEsol and LDA the wurtzite phase's gap is under 0.6 eV, where a functional's error in the gap can weigh heavily on the responses.", "r²SCAN+rVV10": 320.0, "r²SCAN": 318.0, "PBEsol": 303.0, "LDA": 324.0, "HSE06": 321.0}, {"member": "Ca", "note": "Its own record lists a doubt. In r²SCAN+rVV10 and r²SCAN the wurtzite phase's gap is under 0.6 eV, where a functional's error in the gap can weigh heavily on the responses.", "r²SCAN+rVV10": 281.0, "r²SCAN": 269.0, "HSE06": 269.0}, {"member": "Zn", "r²SCAN+rVV10": 347.0, "r²SCAN": 343.0, "PBEsol": 328.0, "LDA": 352.0, "HSE06": 345.0}, {"member": "Be", "r²SCAN+rVV10": 370.0, "r²SCAN": 366.0, "PBEsol": 350.0, "LDA": 374.0, "HSE06": 368.0}], "agreement": {"margin": 1.5, "all methods": {"on_each_member's_sign": {"agree": 4, "disagree": 0}, "on_each_pair's_order": {"agree": 6, "disagree": 0}}, "r²SCAN against r²SCAN+rVV10": {"on_each_member's_sign": {"agree": 4, "disagree": 0}, "on_each_pair's_order": {"agree": 6, "disagree": 0}, "mean_difference": -5.5, "mean_absolute_difference_as_percent_of_the_mean_size": 1.7, "mean_absolute_difference_in_changes_between_members_as_percent_of_their_mean_size": 10.2}, "HSE06 against r²SCAN+rVV10": {"on_each_member's_sign": {"agree": 4, "disagree": 0}, "on_each_pair's_order": {"agree": 6, "disagree": 0}, "mean_difference": -3.75, "mean_absolute_difference_as_percent_of_the_mean_size": 1.3, "mean_absolute_difference_in_changes_between_members_as_percent_of_their_mean_size": 13.3}, "PBEsol against r²SCAN+rVV10": {"on_each_member's_sign": {"agree": 3, "disagree": 0}, "on_each_pair's_order": {"agree": 3, "disagree": 0}, "mean_difference": -18.7, "mean_absolute_difference_as_percent_of_the_mean_size": 5.4, "mean_absolute_difference_in_changes_between_members_as_percent_of_their_mean_size": 6.0}, "LDA against r²SCAN+rVV10": {"on_each_member's_sign": {"agree": 3, "disagree": 0}, "on_each_pair's_order": {"agree": 3, "disagree": 0}, "mean_difference": 4.33, "mean_absolute_difference_as_percent_of_the_mean_size": 1.3, "mean_absolute_difference_in_changes_between_members_as_percent_of_their_mean_size": 2.0}}}]}